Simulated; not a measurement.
{"formula": "RbFeTaSe3", "space_group": "P2_1/m", "property": "relaxed structure and formation energy", "method": {"name": "r²SCAN", "program": "dft", "known_error": "On compounds other than oxides and halides in our tests, it missed measured formation enthalpies by 0.06 eV per atom and volumes by 1.6% on average. Its competing phases and elements may have used any of our builds. Put on one zero, their energies agreed within 0.13 meV per atom in nine of ten, but about one magnetic run in fifty ended in another state."}, "notes": ["A learned potential took the relaxation's first steps, and DFT finished it. No distortion of lower symmetry was looked for, except any that an order of spins or orbitals brings, so the crystal may be unstable against one.", "The values with spin–orbit coupling rest on a further run, with no atom moved and the spins started along c. All the others leave it out.", "The hull is built from a list of measured and predicted phases of these elements, in the same method. Most of those were relaxed by a learned potential and then loosely by DFT, which in a few left the potential's cell as it was.", "In our tests the cohesive energies of 22 transition metals missed by 0.4 eV per atom on average, and a compound carries its elements' errors in proportion.", "A label such as Se1 counts that element's sites, in the structure's order.", "Our list of phases has no other structure of this formula, so none was compared.", "Its gap is called direct or indirect in the zone of the magnetic cell, which is twice as large as the crystal's primitive cell and folds its bands.", "r²SCAN's large moments can open a gap in a chalcogenide or pnictide of Fe, Co or Ni that is really a metal, as FeSe is, though a real gap may also be over twice as wide.", "r²SCAN can choose the wrong magnetic order, or give one to a crystal that really has none.", "r²SCAN puts the magnetic metals Cr, Fe and Co too low in energy beside many of their compounds, so this crystal's energy above the hull may be too high."], "caution": "Some of these results are doubtful; see the notes after them.", "values": {"formation_energy_eV_per_atom": -0.949, "energy_above_hull_meV_per_atom": 43, "cohesive_energy_eV_per_atom": 4.44, "band_gap_eV": 0.15, "gap_is_direct": false, "least_direct_gap_eV": 0.47, "density_g_per_cm3": 6.37, "volume_Å3_per_atom": 24.29, "magnetic_order": "antiferromagnetic", "kind_of_order_is_decided_in_this_method": false, "net_moment_μB_per_formula_unit": 0.0, "formation_energy_with_spin_orbit_eV_per_atom": -0.946, "band_gap_with_spin_orbit_eV": 0.15, "dimensions_of_bonding": 3, "is_polar": false, "nearest_neighbours_Å": {"Fe–Se": 2.42, "Ta–Se": 2.56, "Rb–Se": 3.36}, "neighbours": {"Rb": "8 Se at 3.36 to 4.03 Å and 2 Rb at 3.68 Å", "Fe": "4 Se (1 at 2.42, 2 at 2.50 and 1 at 2.51 Å), 2 Fe at 2.67 Å and 2 Ta at 2.78 Å [FeSe₄ tetrahedron, angles 95 to 117°]", "Ta": "6 Se at 2.56 to 2.73 Å and 2 Fe at 2.78 Å [TaSe₆ octahedron, angles 78 to 109°]", "Se1": "1 Fe at 2.42 Å, 2 Ta at 2.60 Å and 3 Rb (2 at 3.42 and 1 at 3.68 Å)", "Se2": "3 Fe (2 at 2.50 and 1 at 2.51 Å), 1 Ta at 2.56 Å and 3 Rb (2 at 3.45 and 1 at 4.03 Å)", "Se3": "3 Ta (2 at 2.67 and 1 at 2.73 Å) and 2 Rb at 3.36 Å"}, "shortest_distances_of_other_pairs_Å": {"Ta–Ta": 3.68}, "lowest_mixture_of_other_formulas": [{"formula": "RbTa3Se6", "space_group": "P-62m", "share_of_atoms": 0.463, "formation_energy_eV_per_atom": -1.098, "structure_is_from": "our own calculations"}, {"formula": "RbFe2Se3", "space_group": "Cmcm", "share_of_atoms": 0.222, "formation_energy_eV_per_atom": -0.806, "structure_is_from": "the Materials Project"}, {"formula": "Rb3TaSe4", "space_group": "Pnma", "share_of_atoms": 0.222, "formation_energy_eV_per_atom": -1.37, "structure_is_by_analogy": true}, {"formula": "Fe", "share_of_atoms": 0.093}], "energy_above_that_mixture_meV_per_atom": 43}, "structure": {"cell": {"a": 8.91, "b": 3.684, "c": 10.047, "beta": 117.87}, "sites": [["Rb", "2e", 0.245, 0.25, 0.2375], ["Fe", "2e", 0.4151, 0.25, 0.8958], ["Ta", "2e", 0.7933, 0.25, 0.3192], ["Se", "2e", 0.3921, 0.25, 0.6462], ["Se", "2e", 0.7333, 0.25, 0.0439], ["Se", "2e", 0.9684, 0.25, 0.6267]], "relaxed_in": "r²SCAN", "before_relaxation": {"source": "a guess, made by putting other elements into a known structure and scaling its cell", "space_group": "P2_1/m", "cell": {"a": 8.79, "b": 3.759, "c": 9.982, "beta": 115.43}, "sites": [["Rb", "2e", 0.2481, 0.25, 0.2312], ["Fe", "2e", 0.4093, 0.25, 0.8892], ["Ta", "2e", 0.7916, 0.25, 0.3205], ["Se", "2e", 0.3999, 0.25, 0.6434], ["Se", "2e", 0.7245, 0.25, 0.0445], ["Se", "2e", 0.9629, 0.25, 0.6305]]}}, "notes_on_the_results": {"notes": ["Through its 4 Se, Fe shares edges with 2 Fe and 2 Ta, and corners with 2 Fe (Fe–Se–Fe 95°) and 1 Ta. Through its 6 Se, Ta shares edges with 2 Fe and 4 Ta, and a corner with 1 Fe. That count leaves out Rb.", "The formation energy is relative to bcc Rb, ferromagnetic bcc Fe, bcc Ta and trigonal Se.", "The magnetic order is undecided, since the lowest states are too close to rank with confidence."]}, "run_times": {"relaxation_and_ground_state": ["The learned potential PET-OMat, first guess at the structure, which DFT may not use (12 atoms): 7 s on 4 vCPUs (Intel Xeon).", "r²SCAN single point (12 atoms, 40 k-points, spin-polarised): 66 s on 4 vCPUs (Intel Xeon).", "r²SCAN single point (12 atoms, 120 k-points, spin-polarised, light settings): 34 s on 16 vCPUs (Intel Xeon).", "r²SCAN relaxation (12 atoms, 140 k-points, spin-polarised, 6 steps): 17 s on 16 vCPUs (AMD EPYC).", "r²SCAN single point (12 atoms, 120 k-points, light settings): 30 s on 4 vCPUs (Intel Xeon).", "r²SCAN single point, 16 runs (spin-polarised): from 9 s (12 atoms, 120 k-points, light settings) to 86 s (24 atoms, 160 k-points) on 16 vCPUs, summing to 6.6 min.", "r²SCAN single point with band energies, 5 runs (24 atoms, spin-polarised): from 35 s (160 k-points, bands at 33 k-points) to 2.3 min (160 k-points, bands at 27 k-points) on 16 vCPUs, summing to 6.3 min.", "r²SCAN+SOC single point with band energies (24 atoms, 24 k-points, bands at 15 k-points): 2.4 min on 16 vCPUs (Intel Xeon).", "Together these used 4.4 vCPU-hours."]}}